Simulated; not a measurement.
{"formula": "LiBaMnS3", "space_group": "P2_1/m", "property": "refractive index and optical absorption", "method": {"name": "r²SCAN by independent particles, moved to HSE06's gap, without excitons, local fields, phonons or spin–orbit coupling", "program": "dft", "known_error": "We have no test on magnets, and in our tests on 54 other crystals with direct gaps over 1.2 eV, it missed the refractive index measured below the gap by 3% on average."}, "notes": ["The onsets share the error of HSE06's gap. In our tests on 44 magnetic insulators of 3d metals, HSE06 missed the measured gap, mostly an edge of absorption, by 0.7 eV on average, and was usually too wide.", "The remaining notes are on the crystal's structure and ground state.", "r²SCAN can choose the wrong magnetic order, or give one to a crystal that really has none."], "caution": "Some of these results are doubtful; see the notes after them.", "values": {"refractive_index_at_long_wavelengths": 2.56, "electronic_permittivity": 6.53, "refractive_index_at_589_nm": 2.45, "refractive_index_at_589_nm_by_polarisation": {"along b": 2.37, "at 47° from c": 2.4, "at 20° from a": 2.78}, "birefringence_at_long_wavelengths": 0.524, "birefringence_at_589_nm": 0.405, "abbe_number": null, "onset_of_direct_absorption_at_1_per_μm_eV": 1.32, "onset_above_band_gap_eV": 0.13, "onset_of_direct_absorption_at_10_per_μm_eV": 1.93, "direct_absorption_at_589_nm_per_μm": 10, "efficiency_of_an_ideal_solar_cell_0.5_μm_thick_by_direct_absorption_percent": 28.4}, "structure": {"cell": {"a": 6.532, "b": 6.497, "c": 6.899, "beta": 117.03}, "sites": [["Li", "2e", 0.0373, 0.25, 0.1401], ["Ba", "2e", 0.7169, 0.25, 0.5004], ["Mn", "2e", 0.4379, 0.25, 0.9073], ["S", "2e", 0.2111, 0.25, 0.5214], ["S", "4f", 0.2908, 0.0002, 0.0556]], "relaxed_in": "r²SCAN", "starting_structure": "a calculated one from the Alexandria database"}, "ground_state": {"method": "r²SCAN", "program": "dft", "energy_above_hull_meV_per_atom": 29, "magnetic_order": "antiferromagnetic"}, "notes_on_the_results": {"notes": ["Every transition is moved up by 0.68 eV, which makes the least direct gap 1.29 eV, as in HSE06. The band gap in HSE06 is 1.19 eV, and without phonons nothing is absorbed between the two.", "The transition across r²SCAN's least direct gap is weak: its Kane energy 2|p|²/m is 0.02 eV, as a mean over polarisations. The first transition at that point whose mean Kane energy is 1 eV or more lies 2.52 eV higher.", "Some polarisation reaches 1 per μm at 1.31 eV, and at 1.84 eV all of them do, a spread of 0.54 eV. The first polarisation lies along b and the last nearly perpendicular to the ab plane, 90° apart.", "Up to 8 eV, the mean ε₂, smoothed by 0.1 eV, has 5 peaks, of which the lowest in energy and the most prominent are 2.8 at 2.0 eV, 2.9 at 2.6 eV, 5.8 at 5.8 eV and 5.7 at 7.4 eV.", "Light of 589 nm lies above the direct gap, so the index there is the real part of a complex one, which we haven't tested and which can change fast with the wavelength. The mean index doesn't rise from 656 nm to 486, where it is 2.92 and 2.87, so it has no Abbe number.", "Sunlight (AM1.5G) offers 40.3 mA/cm² above the band gap of 1.19 eV, of which a film 500 nm thick on a mirror, with no reflection at its front, absorbs 34.4 by direct transitions. With only the radiative loss of a perfect absorber with that gap, a film's efficiency would be 28.4%. That is as uncertain as the absorption near the edge.", "The shift exceeds the gap that it corrects, so the strength of the absorption near the edge is uncertain. Where that absorption is strong, the index is uncertain too, even at long wavelengths. In a magnet one shift for all transitions is crude, and those within an ion's own shell, which colour many such crystals, are missing.", "The remaining notes are on the crystal's structure and ground state.", "The crystal's relaxation began in space group Cmcm with 12 atoms in the primitive cell, and didn't keep that symmetry.", "Without a U, the gap in r²SCAN of a compound with moments on an open d shell can be several times too narrow."]}, "run_times": {"this_property": ["HSE06 single point with band energies (24 atoms, 18 k-points, bands at 9 k-points, spin-polarised): 47 s on 16 vCPUs (AMD EPYC).", "r²SCAN single point with independent-particle optics (24 atoms, 90 k-points, 45-point k-mesh for the optics, 230 bands, k·p interpolation between the k-points, spin-polarised): 2.2 min on 16 vCPUs (Intel Xeon).", "r²SCAN single point with independent-particle optics (24 atoms, 90 k-points, 1 k-point for the optics, 75 empty bands, spin-polarised): 21 s on 16 vCPUs (AMD EPYC).", "Together these used 53 vCPU-minutes."]}}